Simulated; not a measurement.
{"formula": "CoTiO3", "space_group": "R-3", "property": "the band gap in the modified Becke–Johnson potential, a semilocal stand-in for a hybrid", "method": {"name": "the mBJ potential, starting from the crystal as relaxed in r²SCAN+U (U = 2.3 eV on Co and 1.4 eV on Ti)", "program": "VASP 6.6.1", "run_in": "mBJ", "in_general": "Tran and Blaha's potential (2009) is made for gaps. It is self-consistent on the ground state's structure and magnetic order, without spin–orbit coupling. In our tests against measured gaps, it erred by 0.2 eV without bias for 29 common s–p semiconductors, where r²SCAN was 0.55 too low. mBJ averaged 0.7 too low for wide-gap insulators, 0.4 for empty d shells and 1.3 for copper(I). Open d shells can be far off. VASP gives the potential and its levels, and our own scripts find the band edges.", "caveats": ["The authors of mBJ fitted its two parameters to the measured band gaps of 23 solids, and this crystal may have been among them."]}, "values": {"band_gap_in_mBJ_in_eV": 2.89, "excess_of_the_least_direct_gap_over_the_band_gap_in_mBJ_in_eV": 0.02}, "structure": {"cell": {"a": 5.08, "c": 13.897}, "sites": [["Co", "6c", 0, 0, 0.1432], ["Ti", "6c", 0, 0, 0.3546], ["O", "18f", 0.0183, 0.3719, 0.9208]], "relaxed_in": "r²SCAN+U (U = 2.3 eV on Co and 1.4 eV on Ti)", "starting_structure": "a measured one from the Crystallography Open Database"}, "notes_on_the_results": {"notes": ["Band gap in mBJ, by VASP, on the structure and in the magnetic order that r²SCAN+U gave: 2.89 eV, indirect. The least direct gap is 2.91 eV. That is in the zone of the magnetic cell, which is twice as large as the crystal's primitive cell and folds its bands. It has no U, but was started by a run in r²SCAN with one, in the ground state's filling of the d orbitals, and kept that filling.", "The potential's strength c, which follows from the cell's mean of |∇ρ|/ρ, is 1.43. Becke and Johnson's own potential has c = 1.", "Band gap in r²SCAN+U itself, by our DFT code in the ground state: 2.88 eV, indirect.", "Moments within atomic spheres in mBJ: Co 2.64 μB (r²SCAN+U has 2.59)."]}, "run_times": {"this_calculation": ["VASP, mBJ ground state and band-edge search, including its r²SCAN+U start (20 atoms, 49 k-points, spin-polarised): 27 min on 16 vCPUs (AMD EPYC)."]}}